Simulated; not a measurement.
{"formula": "Sc2HfIr9", "space_group": "P4/mmm", "property": "optical response and colour of a metal", "method": {"name": "r²SCAN", "program": "dft", "known_error": "In our tests on 21 metals, its reflectance near 633 nm missed the measured one by 4 percentage points in the median, but by 19 to 28 in copper, TiN and AuAl₂, and in an earlier test by 38 in VN."}, "notes": ["The spectrum is that of independent particles, without local fields or spin–orbit coupling. The free electrons' damping isn't calculated, but taken as 0.1 eV. The transitions between bands are smeared by 0.1 eV, and their lifetimes, which would smooth peaks and dips, are left out.", "A reflectance is a flat surface's at normal incidence, and the colour is that of its mirror reflection in daylight. They and ε are means over polarisations. The film is free-standing and has that mean ε, and the sunlight is AM1.5G. The sphere is far smaller than the wavelength, and a value for a range is a mean over photon energy. The dip is the lowest clear local minimum from 390 to 750 nm, and its place is only rough.", "The lowest plasmon is taken as the first energy at which ε₁ rises through zero with an ε₂ under 2, or under 5 if that zero is sharp. The strongest peak of energy loss can lie far higher. Over 8 eV ε₁ often grazes zero, so the plasmon can be many eV wide, and another zero could have counted. Its energy hasn't been tested against measurement."], "structure": {"cell": {"a": 3.93, "c": 11.758}, "sites": [["Sc", "2g", 0, 0, 0.3339], ["Hf", "1a", 0, 0, 0], ["Ir", "1c", 0.5, 0.5, 0], ["Ir", "2e", 0, 0.5, 0.5], ["Ir", "2h", 0.5, 0.5, 0.3339], ["Ir", "4i", 0, 0.5, 0.1671]], "relaxed_in": "r²SCAN", "starting_structure": "a guess, made by putting other elements into another crystal's structure, and relaxing or resizing it with learned potentials"}, "values": {"unscreened_plasma_energy_of_free_electrons_eV": 5.86, "least_unscreened_plasma_energy_over_polarisations_eV": 5.66, "polarisation_of_plasmon_and_onset": "none, as they are those of the mean ε", "lowest_plasmon_eV": 13.32, "interband_onset_eV": null, "reflectance_percent": {"450 nm": 42, "550 nm": 61, "633 nm": 63, "650 nm": 62}, "permittivity_at_633_nm": {"ε1": -6.2, "ε2": 28}, "dip_in_reflectance": {"wavelength_nm": 440, "reflectance_percent": 41}, "interband_ε2": {"0.5 eV": 55, "0.75 eV": 47, "1 eV": 62, "1.25 eV": 53, "1.5 eV": 27, "2 eV": 27, "3 eV": 19, "5 eV": 14}, "plasmonic_quality_−ε1/ε2_at_633_nm": 0.22, "colour_CIELAB": {"L*": 83, "a*": -4, "b*": 13, "C*": 14}, "sunlight_absorbed_by_an_opaque_piece_percent": 34, "daylight_through_a_10_nm_film_percent": 19, "width_of_hyperbolic_range_eV": 0.0, "absorption_of_a_small_sphere_in_water_um2_per_um3": {"400 to 700 nm": 13, "700 to 1350 nm": 3.5}, "mean_interband_ε2_from_800_to_2500_nm": 51}, "ground_state": {"method": "r²SCAN", "program": "dft", "energy_above_hull_meV_per_atom": 11, "magnetic_order": "none"}, "notes_on_the_results": {"notes": ["The free electrons' plasma energy is 5.86 eV (6.0 across c and 5.7 along c). The mean ε₁ first rises through zero at 2.72 eV, but with an ε₂ of 11 that is too damped to count as a plasmon. The lowest zero that is sharp, or has little loss, is the plasmon at 13.32 eV.", "Up to 8 eV, the mean ε₂ of the transitions between bands has local peaks of 70 at 1.1 eV and 23 at 3.9 eV. It is already over 1 at 0.3 eV, the lowest energy that is looked at, so no onset is given. A clear window, in which it stays under 1 just above the plasmon, is looked for only where the plasmon lies under 5 eV.", "Between 0.5 and 5 eV, a small sphere of it in water absorbs with its most prominent peak at 2.68 eV, where its cross-section for each volume is 24 μm² per μm³ and ε is −1.9 + 12i. By 5 eV that cross-section has risen further, to 33. The sphere's plasmon needs ε₁ near −3.5 and a small ε₂."]}, "run_times": {"this_property": ["r²SCAN single point with independent-particle optics (12 atoms, 324 k-points, 162-point k-mesh for the optics, 220 bands, k·p interpolation between the k-points): 2.1 min on 4 vCPUs (AMD EPYC)."]}}